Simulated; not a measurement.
{"formula": "MoSi2", "space_group": "Pnma", "property": "electric field gradients and quadrupole couplings", "method": {"name": "r²SCAN", "program": "dft", "known_error": "In our tests on 74 crystals, 83 quadrupole couplings of various elements lay typically 10% from the measured ones, and within 25% four times in five, though small ones can be far off."}, "notes": ["The gradients are for atoms at rest. Vzz is the tensor's principal value of largest size. A coupling is the size of eQVzz/h, for the isotope's tabulated quadrupole moment Q (Stone, IAEA, INDC(NDS)-0833, 2021). A site's number counts its element's sites in the structure's order."], "caution": "Some of these results are doubtful; see the notes after them.", "structure": {"cell": {"a": 6.05, "b": 3.333, "c": 8.376}, "sites": [["Mo", "4c", 0.2487, 0.25, 0.1739], ["Si", "4c", 0.3649, 0.25, 0.4627], ["Si", "4c", 0.4331, 0.25, 0.8789]], "relaxed_in": "r²SCAN", "starting_structure": "a calculated one from the Alexandria database"}, "values": {"sites": {"Mo": {"Vzz_1e21_V_per_m2": -7.27, "asymmetry": 0.32, "Vzz_axis": "towards a neighbouring Si", "isotope": "95Mo", "quadrupole_coupling_size_MHz": 3.87, "highest_NQR_line_MHz": 1.14}, "Si1": {"Vzz_1e21_V_per_m2": -4.29, "asymmetry": 0.08}, "Si2": {"Vzz_1e21_V_per_m2": -0.5, "asymmetry": 0.09}}}, "ground_state": {"method": "r²SCAN", "program": "dft", "energy_above_hull_meV_per_atom": 8, "magnetic_order": "none"}, "notes_on_the_results": {"notes": ["By Löwdin's projections, Mo's d orbitals hold 5.65 electrons, and dxy + dx²−y² − (dxz + dyz)/2 − dz² is −0.05, with z along the axis of Vzz. These counts move charge from anions to cations, so they compare only between sites with like neighbours, and to about 0.03 electron. A positive imbalance makes Vzz more positive, but uneven p orbitals, which aren't counted, often outweigh it.", "At Si1 and Si2, a coarser mesh of k-points may change the gradient by up to a quarter, or by 0.04 × 10²¹ V/m² where it is small.", "The remaining notes are on the crystal's structure and ground state.", "The crystal lies 8 meV per atom above another structure of this formula, a measured one (COD 1010282) in space group I4/mmm."]}, "run_times": {"this_property": ["r²SCAN single point with electric field gradients (12 atoms, 1,120 k-points): 9 s on 16 vCPUs (AMD EPYC).", "r²SCAN single point with electric field gradients (12 atoms, 520 k-points): 13 s on 4 vCPUs (AMD EPYC).", "r²SCAN single point (12 atoms, 520 k-points): 19 s on 4 vCPUs (AMD EPYC).", "Together these used 4.5 vCPU-minutes."]}}